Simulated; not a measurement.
{"series": "F going under ScSi(010)", "what_changes": "the coverage", "about": "These values are gathered from the members' own records, and the series may have further members that aren't given here. A pair of members is compared in the methods that have both. The methods disagree on it if two put it in opposite orders, each by more than any stated margin, and it's otherwise too close to tell if one is within that margin. Signs are counted likewise. A percentage is null where the mean size is within the margin. Agreement between methods doesn't show that they're right.", "quantities": [{"quantity": "the shallow state's energy over that on the face, in eV", "methods_and_checks": ["Plane-wave PAW DFT in VASP 6.6.1, with its usual datasets at 450 eV. rev-vdW-DF2 made the structures, from the proposals of the learned potential PET-MAD. RPBE, BEEF-vdW and r²SCAN+rVV10 are single points on those, with all lengths scaled to each one's own lattice. The face is an ideal one, in a small cell with no other defect, and energies are electronic unless they say otherwise. The shallow zone is the first 2 to 3 Å under the face, and the deep one the next as many. The values are for one atom going under, while any others stay on the face. Our check against measurements, mostly quoted ones, had only lone atoms in pure metals, with no halogen and only two on a lattice site. It added the interstitials' zero-point energies. For the deepest H's energy against the enthalpy of solution in the bulk, in 14 cases (H), rev-vdW-DF2 was off by a mean 0.11 eV (24% of their mean size), and by 21% in the changes between them, which met our mark. The first figure is 42% in RPBE, 52% in BEEF-vdW and 23% in r²SCAN+rVV10. For the face's state against the deepest, beside the enthalpy of segregation, in 15 cases (C, S, Si and H), rev-vdW-DF2 was off by a mean 0.29 eV (23% of their mean size), and by 56% in the changes between them, which missed our mark. The first figure is 25% in RPBE, 25% in BEEF-vdW and 30% in r²SCAN+rVV10. Those on a lattice site were off by 0.70 eV (50%) and 0.75 eV (79%), against measurements that we had marked beforehand as weak. For the barriers against measured ones, most of which are of diffusion in the bulk and were set beside the inner hop's, in 15 cases (C, H, N and O), rev-vdW-DF2 was off by a mean 0.24 eV (18% of their mean size), and by 34% in the changes between them, which missed our mark. The first figure is 17% in RPBE, 19% in BEEF-vdW and 19% in r²SCAN+rVV10."], "members": [{"member": "1.7 on each nm²", "note": "The shallow state may be a magnet, as its test with spin gave no usable energy. The shallow state isn't the lowest that was found. A structure with one of the film's atoms moved by over 1.5 Å lies 0.12 eV lower, in rev-vdW-DF2 on the structures' mesh, and such structures weren't sought for themselves.", "rev-vdW-DF2": 3.34, "RPBE": 3.59, "BEEF-vdW": 3.56, "r²SCAN+rVV10": 3.49}, {"member": "5.2 on each nm²", "note": "The top before the shallow state may be too high, as another route couldn't be settled in DFT. Its proposed saddle didn't converge.", "rev-vdW-DF2": 2.71, "RPBE": 3.08, "BEEF-vdW": 2.97, "r²SCAN+rVV10": 2.83}, {"member": "10.3 on each nm²", "note": "The shallow state isn't the lowest that was found. A structure with a further guest on another site lies 0.07 eV lower, in rev-vdW-DF2 on the structures' mesh, and such structures weren't sought for themselves. The top before the shallow state is mainly a motion of other atoms than the one that goes in, so its prefactors are rough. The top before the deep state has a whole plane of the film shifted sideways by 0.4 Å, so its energy may depend on the slab's size. The top before the deep state has a minimum on its outer side that lies 0.07 eV under that side's state, so the barrier from there is that much higher.", "rev-vdW-DF2": 1.2, "RPBE": 1.03, "BEEF-vdW": 1.0, "r²SCAN+rVV10": 1.28}], "agreement": {"margin": 0.05, "all methods": {"on_each_member's_sign": {"agree": 3, "disagree": 0}, "on_each_pair's_order": {"agree": 3, "disagree": 0}}, "RPBE against rev-vdW-DF2": {"on_each_member's_sign": {"agree": 3, "disagree": 0}, "on_each_pair's_order": {"agree": 3, "disagree": 0}, "mean_difference": 0.15, "mean_absolute_difference_as_percent_of_the_mean_size": 10.9, "mean_absolute_difference_in_changes_between_members_as_percent_of_their_mean_size": 25.2}, "BEEF-vdW against rev-vdW-DF2": {"on_each_member's_sign": {"agree": 3, "disagree": 0}, "on_each_pair's_order": {"agree": 3, "disagree": 0}, "mean_difference": 0.0933, "mean_absolute_difference_as_percent_of_the_mean_size": 9.4, "mean_absolute_difference_in_changes_between_members_as_percent_of_their_mean_size": 21.5}, "r²SCAN+rVV10 against rev-vdW-DF2": {"on_each_member's_sign": {"agree": 3, "disagree": 0}, "on_each_pair's_order": {"agree": 3, "disagree": 0}, "mean_difference": 0.117, "mean_absolute_difference_as_percent_of_the_mean_size": 4.8, "mean_absolute_difference_in_changes_between_members_as_percent_of_their_mean_size": 3.3}}}, {"quantity": "the deep state's energy over that on the face, in eV", "methods_and_checks": ["Plane-wave PAW DFT in VASP 6.6.1, with its usual datasets at 450 eV. rev-vdW-DF2 made the structures, from the proposals of the learned potential PET-MAD. RPBE, BEEF-vdW and r²SCAN+rVV10 are single points on those, with all lengths scaled to each one's own lattice. The face is an ideal one, in a small cell with no other defect, and energies are electronic unless they say otherwise. The shallow zone is the first 2 to 3 Å under the face, and the deep one the next as many. The values are for one atom going under, while any others stay on the face. Our check against measurements, mostly quoted ones, had only lone atoms in pure metals, with no halogen and only two on a lattice site. It added the interstitials' zero-point energies. For the deepest H's energy against the enthalpy of solution in the bulk, in 14 cases (H), rev-vdW-DF2 was off by a mean 0.11 eV (24% of their mean size), and by 21% in the changes between them, which met our mark. The first figure is 42% in RPBE, 52% in BEEF-vdW and 23% in r²SCAN+rVV10. For the face's state against the deepest, beside the enthalpy of segregation, in 15 cases (C, S, Si and H), rev-vdW-DF2 was off by a mean 0.29 eV (23% of their mean size), and by 56% in the changes between them, which missed our mark. The first figure is 25% in RPBE, 25% in BEEF-vdW and 30% in r²SCAN+rVV10. Those on a lattice site were off by 0.70 eV (50%) and 0.75 eV (79%), against measurements that we had marked beforehand as weak. For the barriers against measured ones, most of which are of diffusion in the bulk and were set beside the inner hop's, in 15 cases (C, H, N and O), rev-vdW-DF2 was off by a mean 0.24 eV (18% of their mean size), and by 34% in the changes between them, which missed our mark. The first figure is 17% in RPBE, 19% in BEEF-vdW and 19% in r²SCAN+rVV10."], "members": [{"member": "1.7 on each nm²", "note": "The shallow state may be a magnet, as its test with spin gave no usable energy. The shallow state isn't the lowest that was found. A structure with one of the film's atoms moved by over 1.5 Å lies 0.12 eV lower, in rev-vdW-DF2 on the structures' mesh, and such structures weren't sought for themselves.", "rev-vdW-DF2": 1.64, "RPBE": 1.92, "BEEF-vdW": 1.82, "r²SCAN+rVV10": 1.61}, {"member": "5.2 on each nm²", "note": "The top before the shallow state may be too high, as another route couldn't be settled in DFT. Its proposed saddle didn't converge.", "rev-vdW-DF2": 1.2, "RPBE": 1.56, "BEEF-vdW": 1.4, "r²SCAN+rVV10": 1.11}, {"member": "10.3 on each nm²", "note": "The shallow state isn't the lowest that was found. A structure with a further guest on another site lies 0.07 eV lower, in rev-vdW-DF2 on the structures' mesh, and such structures weren't sought for themselves. The top before the shallow state is mainly a motion of other atoms than the one that goes in, so its prefactors are rough. The top before the deep state has a whole plane of the film shifted sideways by 0.4 Å, so its energy may depend on the slab's size. The top before the deep state has a minimum on its outer side that lies 0.07 eV under that side's state, so the barrier from there is that much higher.", "rev-vdW-DF2": 1.13, "RPBE": 1.26, "BEEF-vdW": 1.25, "r²SCAN+rVV10": 1.07}], "agreement": {"margin": 0.05, "all methods": {"on_each_member's_sign": {"agree": 3, "disagree": 0}, "on_each_pair's_order": {"agree": 2, "disagree": 0, "too_close_to_tell": 1}}, "RPBE against rev-vdW-DF2": {"on_each_member's_sign": {"agree": 3, "disagree": 0}, "on_each_pair's_order": {"agree": 3, "disagree": 0}, "mean_difference": 0.257, "mean_absolute_difference_as_percent_of_the_mean_size": 19.4, "mean_absolute_difference_in_changes_between_members_as_percent_of_their_mean_size": 45.1}, "BEEF-vdW against rev-vdW-DF2": {"on_each_member's_sign": {"agree": 3, "disagree": 0}, "on_each_pair's_order": {"agree": 3, "disagree": 0}, "mean_difference": 0.167, "mean_absolute_difference_as_percent_of_the_mean_size": 12.6, "mean_absolute_difference_in_changes_between_members_as_percent_of_their_mean_size": 15.7}, "r²SCAN+rVV10 against rev-vdW-DF2": {"on_each_member's_sign": {"agree": 3, "disagree": 0}, "on_each_pair's_order": {"agree": 2, "disagree": 0, "too_close_to_tell": 1}, "mean_difference": -0.06, "mean_absolute_difference_as_percent_of_the_mean_size": 4.5, "mean_absolute_difference_in_changes_between_members_as_percent_of_their_mean_size": 11.8}}}, {"quantity": "the barrier from the face to the shallow state, in eV", "methods_and_checks": ["Plane-wave PAW DFT in VASP 6.6.1, with its usual datasets at 450 eV. rev-vdW-DF2 made the structures, from the proposals of the learned potential PET-MAD. RPBE, BEEF-vdW and r²SCAN+rVV10 are single points on those, with all lengths scaled to each one's own lattice. The face is an ideal one, in a small cell with no other defect, and energies are electronic unless they say otherwise. The shallow zone is the first 2 to 3 Å under the face, and the deep one the next as many. The values are for one atom going under, while any others stay on the face. Our check against measurements, mostly quoted ones, had only lone atoms in pure metals, with no halogen and only two on a lattice site. It added the interstitials' zero-point energies. For the deepest H's energy against the enthalpy of solution in the bulk, in 14 cases (H), rev-vdW-DF2 was off by a mean 0.11 eV (24% of their mean size), and by 21% in the changes between them, which met our mark. The first figure is 42% in RPBE, 52% in BEEF-vdW and 23% in r²SCAN+rVV10. For the face's state against the deepest, beside the enthalpy of segregation, in 15 cases (C, S, Si and H), rev-vdW-DF2 was off by a mean 0.29 eV (23% of their mean size), and by 56% in the changes between them, which missed our mark. The first figure is 25% in RPBE, 25% in BEEF-vdW and 30% in r²SCAN+rVV10. Those on a lattice site were off by 0.70 eV (50%) and 0.75 eV (79%), against measurements that we had marked beforehand as weak. For the barriers against measured ones, most of which are of diffusion in the bulk and were set beside the inner hop's, in 15 cases (C, H, N and O), rev-vdW-DF2 was off by a mean 0.24 eV (18% of their mean size), and by 34% in the changes between them, which missed our mark. The first figure is 17% in RPBE, 19% in BEEF-vdW and 19% in r²SCAN+rVV10."], "members": [{"member": "1.7 on each nm²", "note": "The shallow state may be a magnet, as its test with spin gave no usable energy. The shallow state isn't the lowest that was found. A structure with one of the film's atoms moved by over 1.5 Å lies 0.12 eV lower, in rev-vdW-DF2 on the structures' mesh, and such structures weren't sought for themselves.", "rev-vdW-DF2": 3.97, "RPBE": 4.16, "BEEF-vdW": 4.22, "r²SCAN+rVV10": 4.11}, {"member": "5.2 on each nm²", "note": "The top before the shallow state may be too high, as another route couldn't be settled in DFT. Its proposed saddle didn't converge.", "rev-vdW-DF2": 2.92, "RPBE": 3.21, "BEEF-vdW": 3.1, "r²SCAN+rVV10": 3.1}, {"member": "10.3 on each nm²", "note": "The shallow state isn't the lowest that was found. A structure with a further guest on another site lies 0.07 eV lower, in rev-vdW-DF2 on the structures' mesh, and such structures weren't sought for themselves. The top before the shallow state is mainly a motion of other atoms than the one that goes in, so its prefactors are rough. The top before the deep state has a whole plane of the film shifted sideways by 0.4 Å, so its energy may depend on the slab's size. The top before the deep state has a minimum on its outer side that lies 0.07 eV under that side's state, so the barrier from there is that much higher.", "rev-vdW-DF2": 1.31, "RPBE": 1.03, "BEEF-vdW": 1.03, "r²SCAN+rVV10": 1.43}], "agreement": {"margin": 0.05, "all methods": {"on_each_member's_sign": {"agree": 3, "disagree": 0}, "on_each_pair's_order": {"agree": 3, "disagree": 0}}, "RPBE against rev-vdW-DF2": {"on_each_member's_sign": {"agree": 3, "disagree": 0}, "on_each_pair's_order": {"agree": 3, "disagree": 0}, "mean_difference": 0.0667, "mean_absolute_difference_as_percent_of_the_mean_size": 9.3, "mean_absolute_difference_in_changes_between_members_as_percent_of_their_mean_size": 21.4}, "BEEF-vdW against rev-vdW-DF2": {"on_each_member's_sign": {"agree": 3, "disagree": 0}, "on_each_pair's_order": {"agree": 3, "disagree": 0}, "mean_difference": 0.05, "mean_absolute_difference_as_percent_of_the_mean_size": 8.7, "mean_absolute_difference_in_changes_between_members_as_percent_of_their_mean_size": 19.9}, "r²SCAN+rVV10 against rev-vdW-DF2": {"on_each_member's_sign": {"agree": 3, "disagree": 0}, "on_each_pair's_order": {"agree": 3, "disagree": 0}, "mean_difference": 0.147, "mean_absolute_difference_as_percent_of_the_mean_size": 5.4, "mean_absolute_difference_in_changes_between_members_as_percent_of_their_mean_size": 2.3}}}]}